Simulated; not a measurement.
{"formula": "Ag4V2O7", "space_group": "Pbca", "property": "an insulator's quasiparticle gap, with spin–orbit coupling", "method": {"name": "G₀W₀ with spin–orbit coupling, starting from the crystal as relaxed in r²SCAN", "program": "dft", "run_in": "G₀W₀ with spin–orbit coupling", "as_run": ["G₀W₀ from r²SCAN, by the DFT code, on the structure that r²SCAN relaxed in the DFT code, with the screening's full dependence on frequency and without phonons. Each band edge is then moved as spin–orbit coupling moves it in r²SCAN."], "by_quantity": ["band gap, least direct gap: G₀W₀ from r²SCAN, plus r²SCAN's shift by spin–orbit coupling"], "in_general": "One step of many-body perturbation theory corrects the band edges, usually r²SCAN's. With elements beyond Ni, each then moves as spin–orbit coupling moves it in r²SCAN. Excitons and phonons are left out. On 23 heavy-atom crystals it missed measured gaps by 0.2 eV on average and 0.9 at worst, mostly too wide. Beyond those, CsF's was 0.8 too narrow. Those tests extrapolated the basis, where this calculation takes the DFT code's correction for it, and their errors needn't hold where compact d or f levels form a band edge. The DFT code calculates the quasiparticle levels, and r²SCAN's with and without the coupling. Our own scripts extrapolate the first in k-points, apply the DFT code's correction for the incomplete basis, interpolate them onto the crystal's denser bands, and add the coupling's effect.", "caveats": ["No parameter was fitted to measurement, but r²SCAN is G₀W₀'s usual start here because it came nearest to measured gaps in tests, which may have included this crystal."]}, "notes": ["G₀W₀ from r²SCAN, by the DFT code, on the structure that r²SCAN relaxed in the DFT code, with the screening's full dependence on frequency and without phonons. Each band edge is then moved as spin–orbit coupling moves it in r²SCAN."], "caution": "Some of these results are doubtful; see the notes after them.", "structure": {"cell": {"a": 10.783, "b": 14.11, "c": 18.734}, "sites": [["Ag", "8c", 0.0016, 0.1542, 0.0914], ["Ag", "8c", -0.0045, 0.6195, 0.9164], ["Ag", "8c", 0.005, 0.1132, 0.4237], ["Ag", "8c", 0.0169, 0.1234, 0.9119], ["Ag", "8c", 0.2261, 0.0863, 0.677], ["Ag", "8c", 0.2528, 0.1298, 0.3343], ["Ag", "8c", 0.2498, 0.1224, 0.8343], ["Ag", "8c", 0.2366, 0.1693, 0.1656], ["V", "8c", 0.0127, 0.7385, 0.7388], ["V", "8c", 0.0135, 0.0345, 0.2464], ["V", "8c", 0.242, 0.0102, 0.9978], ["V", "8c", 0.2406, 0.7189, 0.5004], ["O", "8c", 0.0199, 0.0593, 0.7024], ["O", "8c", 0.0376, 0.6406, 0.2064], ["O", "8c", 0.0631, 0.5267, 0.3324], ["O", "8c", 0.0767, 0.7565, 0.3216], ["O", "8c", 0.0932, 0.6701, 0.6799], ["O", "8c", 0.1241, 0.7035, -0.0074], ["O", "8c", 0.1294, 0.0931, 0.0068], ["O", "8c", 0.144, 0.224, 0.7616], ["O", "8c", 0.1573, 0.5116, 0.0676], ["O", "8c", 0.1631, 0.2193, 0.4277], ["O", "8c", 0.1658, 0.6035, 0.501], ["O", "8c", 0.1712, 0.0451, 0.2337], ["O", "8c", 0.1821, 0.2272, 0.5795], ["O", "8c", 0.1834, 0.5159, 0.9175]], "relaxed_in": "r²SCAN", "starting_structure": "a measured one from the Crystallography Open Database"}, "values": {"band_gap_by_G₀W₀_plus_r²SCAN's_shift_by_spin–orbit_coupling_in_eV": 2.97, "least_direct_gap_by_G₀W₀_plus_r²SCAN's_shift_by_spin–orbit_coupling_in_eV": 2.97, "excess_of_the_least_direct_gap_over_the_band_gap_by_G₀W₀_plus_r²SCAN's_shift_by_spin–orbit_coupling_in_eV": 0}, "notes_on_the_results": {"notes": ["Band gap in G₀W₀, with spin–orbit coupling: 2.97 eV, direct, at Γ. Other k-points, in another valley or along a flat band, lie so near an edge in energy that whether the gap is direct is too close to tell. Taken at face value, the valence band is 0.04 eV lower at the zone-boundary point k = (0, 0.5, 0.5) than at Γ. Here k is in the reciprocal axes of the conventional cell. Without the coupling the band gap is 2.99 eV. The steps and the error that follow are of that gap.", "In r²SCAN, G₀W₀'s two edge states lie 1.66 eV apart. With bare exact exchange in place of r²SCAN's exchange and correlation they would lie 11.1 eV apart, so screening takes back 8.1 eV. The quasiparticles' weights Z are 0.74 at the top and 0.78 at the bottom.", "Convergence: 2 k-points, with the screening and the empty bands cut off at 100 eV, give an unconverged 2.58 eV between the final edge states. Extrapolating the mesh, from 1 and 2 points, changes that by −0.01 eV. The DFT code's own correction for the incomplete basis, taken from two further runs on that finer mesh, one without it and one with it and with the program's own choice of bands and screening cutoff, changes those states' separation by +0.42 eV. The numerical error is about ±0.25 eV, mostly from the basis. That error's share from the basis isn't measured for this crystal, but is taken as 40% of the correction, and at least 0.25 eV.", "The compact d levels of Ag and V converge very slowly with the basis in GW, so where they form a band edge, the gap rests on the DFT code's correction for that basis, and may be off by a few tenths of an eV. But its accuracy isn't established for V, where the error may be larger."], "on_the_method": {"caveats": ["The compact d levels of Ag and V converge very slowly with the basis in GW, so where they form a band edge, the gap rests on the DFT code's correction for that basis, and may be off by a few tenths of an eV. But its accuracy isn't established for V, where the error may be larger.", "The numerical error is about ±0.25 eV, mostly from the basis. That error's share from the basis isn't measured for this crystal, but is taken as 40% of the correction, and at least 0.25 eV."], "uncertainty_of_the_calculation": {"band gap": "0.25 eV"}}}, "run_times": {"this_calculation": ["G₀W₀@r²SCAN quasiparticle energies with their ground state, 2 runs (208 atoms, 7,625 bands, 100 eV screening cutoff): 11 min (1 k-point) and 16 min (2 k-points) on 60 vCPUs (AMD EPYC).", "G₀W₀@r²SCAN quasiparticle energies without the basis correction, with their ground state (208 atoms, 2 k-points, 7,625 bands, 100 eV screening cutoff): 50 min on 60 vCPUs (Intel Xeon).", "G₀W₀@r²SCAN quasiparticle energies with the basis correction, with their ground state (208 atoms, 2 k-points, 4,969 bands, 101 eV screening cutoff): 35 min on 60 vCPUs (Intel Xeon).", "r²SCAN+SOC single point with band energies (208 atoms, 4 k-points, with a search for the band edges over many further k-points): 19 min on 16 vCPUs (AMD EPYC).", "Together these used 117 vCPU-hours."]}}